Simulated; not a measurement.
{"formula": "Ba2Eu2BiSbO", "space_group": "I4mm", "property": "band gap", "method": {"name": "HSE06, without phonons or spin–orbit coupling", "program": "our DFT code", "known_error": "In our tests on three rock-salt chalcogenides of divalent europium, HSE06's gap was 1 to 1.5 eV narrower than the measured one, and we have no test on its other compounds."}, "notes": ["With divalent europium this gap depends on the code: VASP's is usually about 0.3 eV narrower than our DFT code's.", "Spin–orbit coupling, which is left out, may narrow or close this gap.", "In our tests on 266 insulators with bismuth, it took 0.45 eV off the gap in the median, and up to 1.7.", "HSE06 with spin–orbit coupling isn't set up here for magnets.", "Coordinates of k are in the reciprocal axes of the conventional cell.", "The remaining notes are on the crystal's structure and ground state.", "r²SCAN can make the volume of a compound of divalent Eu 5% too small."], "caution": "The crystal's structure or ground state is in some doubt; see the notes after the results.", "values": {"band_gap_eV": 0.3, "gap_type": "direct", "valence_top_at": "zone-boundary point k = (0, 0, 1)", "conduction_bottom_at": "zone-boundary point k = (0, 0, 1)", "least_direct_gap_eV": 0.3, "band_gap_with_spin_orbit_eV": null}, "structure": {"cell": {"a": 5.007, "c": 17.887}, "sites": [["Ba", "2a", 0, 0, 0], ["Ba", "2a", 0, 0, 0.3342], ["Eu", "4b", 0, 0.5, 0.1642], ["Bi", "2a", 0, 0, 0.7962], ["Sb", "2a", 0, 0, 0.5365], ["O", "2a", 0, 0, 0.163]], "relaxed_in": "r²SCAN+rVV10", "starting_structure": "a calculated one from the Open Quantum Materials Database"}, "ground_state": {"method": "r²SCAN+rVV10", "program": "our DFT code", "energy_above_hull_meV_per_atom": 0, "band_gap_eV": 0.0, "band_gap_with_spin_orbit_eV": 0.0, "magnetic_order": "ferromagnetic", "kind_of_order_is_decided_in_this_method": false}, "notes_on_the_results": {"notes": ["Both edges belong to the majority spin.", "The remaining notes are on the crystal's structure and ground state.", "The magnetic order is undecided, since the lowest states are too close to rank with confidence.", "r²SCAN puts europium's filled 4f states too high, which often closes a gap, and then makes its magnetic order unreliable. In that functional the crystal's electrons nearly fill whole bands, so the real one may well be a semiconductor.", "Spin–orbit coupling takes the ground state's density of states at the Fermi level from 0.08 to 0.69 per eV per atom. So large a change may come from a sharp peak, and is then unreliable.", "r²SCAN+rVV10 can choose the wrong magnetic order in a metal."]}, "run_times": {"this_property": ["Our DFT code, HSE06 single point with band energies, 5 runs (7 atoms, 64 k-points, spin-polarised): from 51 s to 75 s (both of those: bands at 2 k-points) on 16 vCPUs (Intel Xeon), summing to 5.2 min.", "Our DFT code, PBEsol+U single point, 2 runs (7 atoms, 16 k-points, spin-polarised): 8 s each on 4 vCPUs (Intel Xeon).", "Our DFT code, PBEsol+U search for the lowest filling of the orbitals (7 atoms, 16 k-points, spin-polarised, light settings): 13 s on 4 vCPUs (Intel Xeon).", "Together these used 85 vCPU-minutes."]}}